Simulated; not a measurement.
{"formula": "Cs3Tl2NpBr9", "space_group": "P-3m1", "property": "effective masses", "method": {"name": "r²SCAN+rVV10 without spin–orbit coupling or phonons, as the bare bands' conductivity masses, averaged over each edge's carriers at 300 K", "program": "The DFT code and BoltzTraP2 26.3.1", "known_error": "We have no test on magnets or on bands as narrow as its electrons', whose masses depend strongly on the functional, and whose real carriers often hop as small polarons."}, "notes": ["A carrier's mass is the harmonic mean over directions.", "The distance to the next band is the least at one k-point, among the states within 0.1 eV of the edge.", "The masses are averaged over magnetic domains.", "The moments are held in their order, which a real crystal may have lost at 300 K. Another order, even of nearly the same energy, can halve or double a heavy mass.", "In reality an actinide's 5f bands are much changed by spin–orbit coupling and by correlation, which are left out, so the figures for any edge that is made of them are only a rough guide.", "The remaining notes are on the crystal's structure and ground state.", "A partly filled 5f shell has several states in r²SCAN, and a calculation can end in one that is up to 0.1 eV per atom above the lowest, with another gap and another ranking of the magnetic orders.", "The ground state's moments on neptunium are the spins alone, without the orbital moments that spin–orbit coupling brings. The real moments on neptunium, and their order, may be quite different, or they may vanish.", "r²SCAN puts the filled 5f levels of neptunium too high and the empty ones too low, so the real gap may be much wider than r²SCAN's, as it was by 1.5 to 2 eV in our tests of three dioxides.", "r²SCAN+rVV10 can choose the wrong magnetic order, or give one to a crystal that really has none."], "caution": "Some of these results are doubtful; see the notes after them.", "values": {"electron_mass_mₑ": 15, "electron_masses_by_direction_mₑ": {"in the ab plane": 12, "along c": 29}, "electron_density_of_states_mass_mₑ": 9.2, "effective_density_of_conduction_states_at_300_K_per_cm3": 7e+20, "distance_to_the_next_conduction_band_of_its_spin_eV": 0.0, "hole_mass_mₑ": 0.86, "hole_masses_by_direction_mₑ": {"in the ab plane": 0.74, "along c": 1.2}, "hole_density_of_states_mass_mₑ": 0.81, "effective_density_of_valence_states_at_300_K_per_cm3": 1.8e+19, "distance_to_the_next_valence_band_of_its_spin_eV": 0.28}, "structure": {"cell": {"a": 8.483, "c": 10.342}, "sites": [["Cs", "1a", 0, 0, 0], ["Cs", "2d", "1/3", "2/3", 0.2719], ["Tl", "2d", "1/3", "2/3", 0.8302], ["Np", "1b", 0, 0, 0.5], ["Br", "3e", 0.5, 0, 0], ["Br", "6i", 0.1516, 0.8484, 0.6569]], "relaxed_in": "r²SCAN+rVV10", "starting_structure": "a calculated one from the Alexandria database"}, "ground_state": {"method": "r²SCAN+rVV10", "program": "dft", "energy_above_hull_meV_per_atom": 87, "magnetic_order": "antiferromagnetic"}, "notes_on_the_results": {"notes": ["The gap of these bands, 0.65 eV, is well under HSE06's, 1.15, so their edges may be other states than the real ones, or have other shapes.", "The magnetic cell is twice as large as the crystal's primitive cell. That folds the bands, so the next band can be the same one, brought from another wavevector.", "The remaining notes are on the crystal's structure and ground state.", "The ground state's band edges weren't searched for again with spin–orbit coupling, so its gap with that may be too wide."]}, "run_times": {"this_property": ["r²SCAN+rVV10 single point with band energies, 6 runs (30 atoms, 72 k-points, spin-polarised): from 4.3 min (bands at 254 k-points) to 8.6 min (bands at 137 k-points) on 16 vCPUs, summing to 33 min.", "BoltzTraP2, band interpolation and Boltzmann transport (30 atoms, 12 bands, 422 irreducible k-points): 7 s on 4 vCPUs (AMD EPYC).", "Together these used 8.9 vCPU-hours."]}}